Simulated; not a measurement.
{"formula": "MnGa4O8", "space_group": "C2/m", "property": "electronic permittivity and Born charges", "method": {"name": "HSE06 perturbation theory, with the ions held, on the structure from r²SCAN+U (U = 1.7 eV on Mn), in its magnetic order", "program": "dft", "known_error": "In our tests of HSE06 on 15 magnetic insulators, beside four in which it gave no value or didn't finish, the electronic permittivity was typically 6% from the measured one, and no crystal's mean error was much over 10%, except in two compounds of Eu, whose values were 20 and 51% too high."}, "notes": ["The indices and the reflectance, at normal incidence, hold well below the gap and above the vibrations, and the polarisability is by Clausius and Mossotti's relation. A single permittivity is a mean over directions, and the single index and the reflectance follow from the mean electronic permittivity. The principal indices are listed lowest first, and the birefringence is their spread.", "Tensors have x along a and y in the plane of a and b, and a Born tensor is that of the atom at its site's listed position, with a row for each direction of the field. An element's sites are numbered in the structure's order.", "The structure's stability wasn't tested in HSE06.", "The remaining notes are on the crystal's structure and ground state.", "In our tests on oxides, the gap in r²SCAN with a U missed measured ones by 0.5 eV on average, and was about as often too wide as too narrow.", "r²SCAN+U can choose the wrong magnetic order, or give one to a crystal that really has none."], "caution": "The crystal's structure or ground state is in some doubt; see the notes after the results.", "structure": {"cell": {"a": 12.173, "b": 3, "c": 9.39, "beta": 124.56}, "sites": [["Mn", "2a", 0, 0, 0], ["Ga", "4i", 0.2415, 0, 0.6395], ["Ga", "4i", 0.4647, 0, 0.2835], ["O", "4i", 0.1104, 0, 0.6968], ["O", "4i", 0.1601, 0, 0.2186], ["O", "4i", 0.3543, 0, 0.5368], ["O", "4i", 0.4398, 0, 0.07]], "relaxed_in": "r²SCAN+U (U = 1.7 eV on Mn)", "starting_structure": "a calculated one, made by putting other elements into a structure from the Materials Project or the Crystallography Open Database and relaxing it with the learned potential PET-OMat"}, "values": {"electronic_permittivity": 4.17, "refractive_index": 2.04, "principal_refractive_indices": [1.904, 2.074, 2.141], "birefringence": 0.237, "reflectance_below_the_gap": 0.117, "electronic_polarisability_Å3_per_formula_unit": 17.3, "electronic_permittivity_tensor": [[3.63, 0, 0.06], [0, 4.59, 0], [0.06, 0, 4.3]], "born_charges_e": [{"site": "Mn", "mean": 4.2, "tensor": [[2.24, 0, 0.92], [0, 5.98, 0], [0.53, 0, 4.39]]}, {"site": "Ga1", "mean": 3.55, "tensor": [[3.48, 0, 0.1], [0, 3.4, 0], [0.05, 0, 3.75]]}, {"site": "Ga2", "mean": 2.97, "tensor": [[3.02, 0, -0.46], [0, 2.81, 0], [-0.06, 0, 3.08]]}, {"site": "O1", "mean": -2.09, "tensor": [[-2.66, 0, 0.38], [0, -2.27, 0], [0.11, 0, -1.33]]}, {"site": "O2", "mean": -2.18, "tensor": [[-1.46, 0, -0.89], [0, -1.83, 0], [-0.93, 0, -3.23]]}, {"site": "O3", "mean": -2.3, "tensor": [[-2.06, 0, -0.26], [0, -2.01, 0], [-0.22, 0, -2.82]]}, {"site": "O4", "mean": -2.06, "tensor": [[-1.44, 0, 0.68], [0, -3.09, 0], [0.79, 0, -1.64]]}]}, "ground_state": {"method": "r²SCAN+U", "program": "dft", "energy_above_hull_meV_per_atom": 4, "magnetic_order": "ferromagnetic", "kind_of_order_is_decided_in_this_method": false}, "notes_on_the_results": {"notes": ["The remaining notes are on the crystal's structure and ground state.", "The magnetic order is undecided, since the lowest states are too close to rank with confidence."]}, "run_times": {"this_property": ["HSE06 single point (13 atoms, 36 k-points, spin-polarised): 14 s on 16 vCPUs (AMD EPYC).", "HSE06 DFPT permittivity and Born charges with their ground state (13 atoms, 36 k-points, further k-points of its own for the field's response, spin-polarised): 17 min on 16 vCPUs (AMD EPYC).", "Together these used 4.7 vCPU-hours."]}}